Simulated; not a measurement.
{"formula": "Ba8GeN2", "space_group": "C2/m", "property": "electric field gradients and quadrupole couplings", "method": {"name": "r²SCAN+rVV10", "program": "dft", "known_error": "In our tests on 74 crystals, none a known magnet or with a U, 83 quadrupole couplings lay typically 10% from the measured ones, but small ones can be far off, and in four salts with nearly degenerate d orbitals Fe's Mössbauer splittings were mostly 1.6 to 3 times too large."}, "notes": ["The gradients are for atoms at rest. Vzz is the tensor's principal value of largest size. A coupling is the size of eQVzz/h, for the isotope's tabulated quadrupole moment Q (Stone, IAEA, INDC(NDS)-0833, 2021). A site's number counts its element's sites in the structure's order.", "The gradients are those of the magnetic state, whose order, uneven filling of the orbitals or slight distortion can give a site a gradient or an asymmetry that the structure's symmetry forbids. Where it makes a site's atoms differ, the largest is given. An NQR line leaves out the hyperfine field of that order, which would split it.", "The remaining notes are on the crystal's structure and ground state.", "r²SCAN+rVV10 can give a metal moments that are too large, or that the real one lacks, and can choose the wrong order."], "caution": "Some of these results are doubtful; see the notes after them.", "structure": {"cell": {"a": 16.901, "b": 9.545, "c": 7.178, "beta": 94.68}, "sites": [["Ba", "4i", 0.1692, 0, 0.2724], ["Ba", "4i", 0.311, 0, 0.7486], ["Ba", "8j", 0.0999, 0.2076, 0.7426], ["Ge", "2a", 0, 0, 0], ["N", "4i", 0.1736, 0, 0.6243]], "relaxed_in": "r²SCAN+rVV10", "starting_structure": "a calculated one from the Alexandria database"}, "values": {"sites": {"Ba1": {"Vzz_1e21_V_per_m2": -18.4, "asymmetry": 0.52, "isotope": "137Ba", "quadrupole_coupling_size_MHz": 105, "highest_NQR_line_MHz": 54.7}, "Ba2": {"Vzz_1e21_V_per_m2": -16.8, "asymmetry": 0.05, "isotope": "137Ba", "quadrupole_coupling_size_MHz": 95.8, "highest_NQR_line_MHz": 47.9}, "Ba3": {"Vzz_1e21_V_per_m2": 14.7, "asymmetry": 0.72, "isotope": "137Ba", "quadrupole_coupling_size_MHz": 84.2, "highest_NQR_line_MHz": 45.5}, "Ge": {"Vzz_1e21_V_per_m2": -10.1, "asymmetry": 0.25, "isotope": "73Ge", "quadrupole_coupling_size_MHz": 47.9, "highest_NQR_line_MHz": 7.94}, "N": {"Vzz_1e21_V_per_m2": -0.55, "asymmetry": 0.56, "Vzz_axis": "at 32° to its shortest bond (to Ba)", "isotope": "14N", "quadrupole_coupling_size_MHz": 0.269, "highest_NQR_line_MHz": 0.24}}}, "ground_state": {"method": "r²SCAN+rVV10", "program": "dft", "energy_above_hull_meV_per_atom": 106, "magnetic_order": "ferromagnetic", "kind_of_order_is_decided_in_this_method": false}, "notes_on_the_results": {"notes": ["By Löwdin's projections, N's p orbital along the axis of Vzz holds 1.38 electrons, and the two across it 1.38 each on average. These counts move charge from anions to cations, so they compare only between sites with like neighbours, and to about 0.03 electron. In our tests an imbalance of under 0.2 electron followed the gradient poorly.", "At Ba1, Ba2, Ba3 and Ge, a coarser mesh of k-points may change the gradient by up to a quarter, or by 0.04 × 10²¹ V/m² where it is small.", "The remaining notes are on the crystal's structure and ground state.", "The magnetic order is undecided, since no order with opposed spins was tried."]}, "run_times": {"this_property": ["r²SCAN+rVV10 single point with electric field gradients, 2 runs (11 atoms, spin-polarised): 9.2 min (189 k-points) and 15 min (360 k-points) on 16 vCPUs (AMD EPYC).", "r²SCAN+rVV10 single point (11 atoms, 189 k-points, spin-polarised): 9.1 min on 16 vCPUs (AMD EPYC).", "Together these used 8.9 vCPU-hours."]}}